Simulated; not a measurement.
{"formula": "CaRh4Si2", "space_group": "P4_2/mnm", "property": "relaxed structure and formation energy", "method": {"name": "r²SCAN", "program": "dft", "known_error": "On alloys and other crystals with few anions or none in our tests, it missed measured formation enthalpies by 0.05 eV per atom and volumes by 1.5% on average. Its competing phases and elements may have used any of our builds. Put on one zero, their energies agreed within 0.13 meV per atom in nine of ten, but about one magnetic run in fifty ended in another state."}, "notes": ["A learned potential took the relaxation's first steps, and DFT finished it. No distortion of lower symmetry was looked for, except any that an order of spins or orbitals brings, so the crystal may be unstable against one.", "The hull is built from a list of measured and predicted phases of these elements, in the same method. Most of those were relaxed by a learned potential and then loosely by DFT, which in a few left the potential's cell as it was.", "In our tests the cohesive energies of 22 transition metals missed by 0.4 eV per atom on average, and a compound carries its elements' errors in proportion.", "The states at the Fermi level are averaged over about 0.1 eV.", "The formation energy is relative to fcc Ca, fcc Rh and diamond Si.", "Our list of phases has no other structure of this formula, so none was compared."], "values": {"formation_energy_eV_per_atom": -0.78, "energy_above_hull_meV_per_atom": 92, "cohesive_energy_eV_per_atom": 5.52, "band_gap_eV": 0.0, "states_at_fermi_level_per_eV_per_atom": 0.79, "unenhanced_sommerfeld_coefficient_mJ_per_K2_per_mol_of_atoms": 1.87, "density_g_per_cm3": 7.8, "volume_Å3_per_atom": 15.44, "magnetic_order": "none", "dimensions_of_bonding": 3, "is_polar": false, "nearest_neighbours_Å": {"Rh–Si": 2.44, "Ca–Si": 2.91}, "neighbours": {"Ca": "6 Si (2 at 2.91 and 4 at 3.10 Å), 12 Rh (8 at 3.20 and 4 at 3.47 Å) and 2 Ca at 3.75 Å", "Rh": "3 Si (1 at 2.44 and 2 at 2.45 Å), 6 Rh (4 at 2.70, 1 at 2.76 and 1 at 2.80 Å) and 3 Ca (2 at 3.20 and 1 at 3.47 Å)", "Si": "6 Rh (2 at 2.44 and 4 at 2.45 Å) and 3 Ca (1 at 2.91 and 2 at 3.10 Å)"}, "shortest_distances_of_other_pairs_Å": {"Si–Si": 3.75}, "lowest_mixture_of_other_formulas": [{"formula": "Ca2Rh12Si7", "space_group": "P-6", "share_of_atoms": 0.545, "formation_energy_eV_per_atom": -0.924, "structure_is_by_analogy": true}, {"formula": "Ca5Rh19Si12", "space_group": "P-62m", "share_of_atoms": 0.312, "formation_energy_eV_per_atom": -0.978, "structure_is_by_analogy": true}, {"formula": "CaRh2", "space_group": "P6_3/mmc", "share_of_atoms": 0.143, "formation_energy_eV_per_atom": -0.448, "structure_is_by_analogy": true}], "energy_above_that_mixture_meV_per_atom": 92}, "structure": {"cell": {"a": 7.594, "c": 3.749}, "sites": [["Ca", "2a", 0, 0, 0], ["Rh", "8i", 0.1659, 0.5738, 0], ["Si", "4f", 0.2706, 0.2706, 0]], "relaxed_in": "r²SCAN", "before_relaxation": {"source": "a calculated one from the Alexandria database", "space_group": "P4_2/mnm", "cell": {"a": 7.657, "c": 3.774}, "sites": [["Ca", "2a", 0, 0, 0], ["Rh", "8i", 0.1678, 0.5738, 0], ["Si", "4f", 0.2709, 0.2709, 0]]}}, "notes_on_the_results": {"notes": ["No lower state came from starting with parallel or opposed spins."]}, "run_times": {"relaxation_and_ground_state": ["The learned potential PET-MAD, first guess at the structure, which DFT may not use (14 atoms): 17 s on 4 vCPUs (AMD EPYC).", "r²SCAN single point, 12 runs (14 atoms): from 7 s (192 k-points, light settings) to 30 s (160 k-points, spin-polarised, light settings) on 4 vCPUs (AMD EPYC), summing to 2.9 min.", "r²SCAN single point (28 atoms, 96 k-points, spin-polarised, light settings): 23 s on 16 vCPUs (Intel Xeon).", "r²SCAN relaxation (14 atoms, 180 k-points, 6 steps): 11 s on 16 vCPUs (Intel Xeon).", "r²SCAN single point with band energies (14 atoms, 216 k-points, bands at 106 k-points): 14 s on 16 vCPUs (Intel Xeon).", "Together these used 25 vCPU-minutes."]}}